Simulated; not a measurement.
{"formula": "C6H4N4O3Zn", "space_group": "P2_1/c", "property": "point defect", "of": {"defect": "C vacancy", "site": ["C", "4e", 0.3161, 0.0552, 0.5295]}, "method": {"name": "DD-RSH-CAM supercell at one k-point, with the atoms held where r²SCAN+rVV10 left them after a search in PBEsol, and corrected for its size", "program": "VASP 6.6.1, with our DFT code for the band gap and the permittivities, and pydefect 0.10.1 for the correction"}, "notes": ["VASP then ran DD-RSH-CAM on four of the defect's structures and on the perfect cell, with the atoms held. Those are the states that were stable in r²SCAN or might become so, and the hybrid hasn't tested any other charge. The valence-band top is the perfect cell's highest level, moved by r²SCAN's step from its k-point to the true top, and the gap of 6.0 eV is DD-RSH-CAM's by our DFT code. DD-RSH-CAM's share of exact exchange falls from 100% at short range to 32% at long range, which is the inverse of the crystal's electronic permittivity, and is half way between at 0.4 Å.", "Only the nearest neighbours are listed, so longer bonds may be left out.", "In our tests on nine oxides of Zn, Cd or main-group metals, DD-RSH-CAM's gap was always wider than the measured one, by 0.7 eV on average. So this gap may be too wide, and levels may lie nearer one edge or both than is given.", "The remaining notes are on the crystal's structure and ground state.", "r²SCAN makes azides too stable beside N₂. So an azide can seem stable though the real one would release energy by giving off N₂.", "The gap in r²SCAN+rVV10 is typically 20 to 30% too narrow, by our tests."], "caution": "Some of these results are doubtful; see the notes after them.", "values": {"host_band_gap_eV": 6.01, "stable_charges": null, "transition_levels": [{"charges": "+1/0", "above_valence_band_eV": null, "below_conduction_band_eV": null}, {"charges": "0/-2", "above_valence_band_eV": null, "below_conduction_band_eV": null}]}, "structure": {"cell": {"a": 8.023, "b": 6.039, "c": 15.501, "beta": 99.05}, "sites": [["Zn", "4e", 0.0827, 0.0982, 0.2287], ["C", "4e", 0.1175, 0.6396, 0.9123], ["C", "4e", 0.1983, 0.7058, 0.5627], ["C", "4e", 0.2103, 0.6235, 0.0042], ["C", "4e", 0.3161, 0.0552, 0.5295], ["C", "4e", 0.397, 0.6174, 0.1684], ["C", "4e", 0.41, 0.0563, 0.6126], ["O", "4e", 0.0068, 0.7109, 0.3964], ["O", "4e", 0.1616, 0.5051, 0.8585], ["O", "4e", 0.2884, 0.5469, 0.699], ["N", "4e", 0.1285, 0.0899, 0.7757], ["N", "4e", 0.2472, 0.0575, 0.8327], ["N", "4e", 0.291, 0.7124, 0.6431], ["N", "4e", 0.3609, 0.022, 0.8852], ["H", "4e", 0.1207, 0.56, 0.5482], ["H", "4e", 0.3265, 0.1884, 0.484], ["H", "4e", 0.4689, 0.63, 0.2333], ["H", "4e", 0.4964, 0.1898, 0.634]], "relaxed_in": "r²SCAN+rVV10", "starting_structure": "a measured one from the Crystallography Open Database"}, "ground_state": {"method": "r²SCAN+rVV10", "program": "our DFT code", "energy_above_hull_meV_per_atom": 365, "magnetic_order": "none"}, "notes_on_the_results": {"notes": ["Charges from +2 to −4 were calculated, in a supercell of 144 atoms whose images lie 10.0 Å apart. There, at one mean-value k-point, away from Γ, VASP relaxed 19 defect structures with PBEsol, and then, with r²SCAN+rVV10, the best at each charge that the defect held. A relaxation stops, often at its first step in the second functional, once it is predicted to gain under 4 meV more in the first or 8 meV in the second, and that gain is counted. One that runs out of steps may have up to 50 meV left. The size correction (after Kumagai and Oba) uses a static permittivity of 3.8 to 5.2 by axis. Of three sites it is on the one that is lowest at a charge of −2, by 1.42 and 1.76 eV in PBEsol. Its other charges were started only there, and on another site its levels may differ. Of the six sites that C has, only three were calculated.", "As the Fermi level rises through the gap, the defect's charge seems to go from +1 to 0, then −2. (+1/0) isn't settled, and came out 2.46 eV above the valence-band top and 3.54 eV below the conduction-band bottom. (0/−2) isn't settled: at a charge of −1, the search for a trapped hole found only one that has at most a quarter of its orbital on any one atom, and whose depth this method can't give. Such a carrier can still be a small polaron that one atom shares with its neighbours. By r²SCAN or r²SCAN+rVV10, with the self-interaction taken out, most that we examined had over two thirds of their orbital on seven atoms. Whatever that state's energy, the charges 0 and −2 cross 4.81 eV above the valence-band top and 1.20 eV below the conduction-band bottom. The charge of 0 may not be stable at all, since the state at a charge of −1 may lie lower.", "Counting from the valence-band top, the study from r²SCAN+rVV10's energies, in HSE06's gap of 4.2 eV, has (+1/0) at 1.33 eV; (0/−2) unsettled at 3.48 eV. That puts (+1/0) 2.90 eV below HSE06's conduction-band bottom. Not all of that study's levels are settled.", "At a charge of −2, one H atom nearby moves 3.0 Å away from the site, and then has 1 C at 1.10 Å, while one other H atom moves 1.8 Å towards the site, and 4 atoms have between them formed 1 C–H bond of 1.10 Å and 1 C–C bond of 1.42 Å. At a charge of 0, one H atom nearby moves 3.2 Å away from the site, and then has 1 O at 0.98 Å, while one other H atom moves 1.7 Å towards the site, and 4 atoms have between them formed 1 H–O bond of 0.98 Å and 1 C–C bond of 1.43 Å. At a charge of +1, with one unpaired electron and 63% of the atoms' spin on one O and one N, one H atom nearby moves 3.2 Å away from the site, and then has 1 O at 0.99 Å, while one other H atom moves 1.6 Å towards the site, and 4 atoms have between them formed 1 H–O bond of 0.99 Å and 1 C–C bond of 1.46 Å.", "At a charge of +1, DD-RSH-CAM leaves a force of 1.3 eV/Å, net of any in the perfect cell, on an atom, so that state might gain up to some tenths of an eV by relaxing.", "The study in r²SCAN has these doubts, which the hybrid hasn't tested. Two or more of the vacancy's holes can bond the anions around it in many ways, and the search began from few of those. In our tests on cations' vacancies a wider one lowered some states by over 1 eV, and changed the stable charges of 25 of 38, mostly by adding a positive one low in the gap. So at the charges that hold that many holes the energy may be too high, and a stable charge or a level may be missing or wrong."], "on_the_method": {"known_error": "This sort of defect wasn't checked systematically, but donors' levels deeper than 0.1 eV were 0.4 eV from measured ones on average, and anion vacancies' 0.2 eV."}}, "run_times": {"this_property": ["Our DFT code, r²SCAN DFPT permittivity and Born charges with their ground state (72 atoms, 12 k-points, further k-points of its own for the field's response): 62 s on 16 vCPUs (Intel Xeon).", "Our DFT code, RPA@r²SCAN dielectric matrix at one q-point with its ground state (72 atoms, 2 k-points, 3,094 empty bands, 100 eV screening cutoff): 4.8 min on 16 vCPUs (AMD EPYC).", "Our DFT code, DD-RSH-CAM single point (72 atoms, 9 k-points): 4.8 min on 16 vCPUs (Intel Xeon).", "Our DFT code, DD-RSH-CAM's screened stand-in single point with band energies (72 atoms, 9 k-points, bands at 4 k-points): 11 min on 16 vCPUs (Intel Xeon).", "Our DFT code, r²SCAN single point, 2 runs (72 atoms): 9 s (12 k-points) and 19 s (48 k-points) on 16 vCPUs (AMD EPYC).", "Our DFT code, r²SCAN single point with band energies, 4 runs (72 atoms): from 14 s (32 k-points, bands at 4 k-points) to 33 s (12 k-points, bands at 61 k-points) on 16 vCPUs (AMD EPYC), summing to 99 s.", "Our DFT code, HSE06 single point with band energies (72 atoms, 9 k-points, bands at 5 k-points): 7.0 min on 16 vCPUs (AMD EPYC).", "Our DFT code, r²SCAN DFPT Γ-point phonons, permittivity and Born charges with their ground state (72 atoms, 12 k-points, further k-points of its own for the field's response): 4.0 min on 16 vCPUs (AMD EPYC).", "pydefect, finite-size charge corrections, 53 runs: 2 to 10 s each on 4 vCPUs, summing to 3.2 min.", "Its runs, timed or not, include those on the perfect crystal, and the semilocal search for the defect's structures."]}}